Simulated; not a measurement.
{"formula": "RbBr", "space_group": "Fm-3m", "property": "relaxed structure and ground state", "method": {"name": "PBE+D3", "program": "dft", "in_general": "The crystal is relaxed with density functional theory in a plane-wave PAW code, using PBE+D3, with spin. That is PBE, a GGA functional, with the D3(BJ) correction for dispersion forces. DFT starts from a learned potential's guess (PET-MAD or PET-OMat) where that lies near the starting structure, and from the starting structure too where the guess goes far. A few collinear magnetic orders are tried wherever a moment survives, and the relaxation keeps the starting symmetry unless such an order lowers it. All this is at 0 K, for perfectly ordered crystals, without zero-point energy, spin–orbit coupling or a Hubbard U."}, "structure": {"cell": {"a": 6.886}, "sites": [["Rb", "4a", 0, 0, 0], ["Br", "4b", 0.5, 0.5, 0.5]], "relaxed_in": "PBE+D3", "starting_structure": "a measured one from the Crystallography Open Database", "before_relaxation": {"space_group": "Fm-3m", "cell": {"a": 6.877}, "sites": [["Rb", "4a", 0, 0, 0], ["Br", "4b", 0.5, 0.5, 0.5]]}}, "values": {"volume_Å3_per_atom": 40.81, "density_g_per_cm3": 3.36, "formation_energy_eV_per_atom": -1.802, "band_gap_eV": 4.33, "least_direct_gap_eV": 4.33, "magnetic_order": "none"}, "measured": ["Measured at an unlisted temperature: a = 6.877 Å (source paper unknown; COD 9009737). That cell is probably in the old kX units, and so may be 0.2% too short. The relaxed volume is 0.4% larger.", "That cell is probably in kX units, and so 0.2% too short, which makes its volume 0.6% too small."], "notes_on_the_results": {"notes": ["Relaxed RbBr: space group Fm-3m, 2 atoms in the primitive cell, 40.81 Å³ per atom, 3.36 g/cm³", "Neighbours: Rb has 6 Br at 3.44 Å [RbBr₆ octahedron]. Br has 6 Rb at 3.44 Å.", "Formation energy: −1.802 eV per atom, from bcc Rb (space group Im-3m) and solid Br₂ (space group Cmce).", "Magnetism: no moments survive from a start with parallel spins.", "Band gap (PBE+D3): 4.33 eV, direct, at Γ."]}, "run_times": {"this_calculation": ["PBE+D3 single point (2 atoms, 5×5×5 k-mesh, spin-polarised): 1 s on 4 vCPUs (Intel Xeon).", "PBE+D3 relaxation, 2 runs (2 atoms): 2 s (8×8×8 k-mesh, 2 steps) and 4 s (5×5×5 k-mesh, 5 steps) on 4 vCPUs (Intel Xeon).", "PBE+D3 single point with band energies, 2 runs (2 atoms, 5×5×5 k-mesh): 1 s (bands at 47 k-points) and 1 s (bands at 2 k-points) on 4 vCPUs (Intel Xeon).", "s-dftd3, D3 dispersion energies at several volumes (2 atoms): 1 s on 4 vCPUs (AMD EPYC).", "Together these used 40 vCPU-seconds."]}}